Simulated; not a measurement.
{"formula": "Mg3ZnSe4", "space_group": "P-43m", "property": "point defect", "of": {"defect": "Er on Zn's site"}, "method": {"name": "r²SCAN+rVV10 supercell at one k-point, searched from several starting structures in PBEsol, corrected for its size, and set against HSE06's band edges, with the 4f electrons of Er held in the core, as many as Er³⁺ has", "program": "VASP 6.6.1, with our DFT code for the band edges and the permittivity, and pydefect 0.10.1 for the correction", "known_error": "This sort of defect wasn't checked systematically, but donors' levels deeper than 0.1 eV were 0.4 eV from measured ones on average, and anion vacancies' 0.6 eV; any level at which the 4f shell of Er gains or loses an electron is missing, and so is any charge that needs one; formation energies were 0.5 eV off for Schottky and Frenkel pairs, nearly all in halides, and a like calculation of neutral oxygen vacancies was 0.8 eV off."}, "notes": ["Charges from +1 to −3 were calculated, in a supercell of 48 atoms whose images lie 10.1 Å apart. There, at one mean-value k-point, away from Γ, VASP relaxed 18 defect structures with PBEsol, and then, with r²SCAN+rVV10, the best at each charge that the defect held. A relaxation stops, often at its first step in the second functional, once it is predicted to gain under 4 meV more in the first or 8 meV in the second, and that gain is counted. One that runs out of steps may have up to 50 meV left. The size correction (after Kumagai and Oba) uses a static permittivity of 7.3.", "The 4f electrons of Er are held in the core, so any band edge, level or trapping that they would bring is left out.", "The remaining notes are on the crystal's structure and ground state.", "The gap in r²SCAN+rVV10 is typically 20 to 30% too narrow, by our tests."], "caution": "Some of these results are doubtful; see the notes after them.", "structure": {"cell": {"a": 5.857}, "sites": [["Mg", "3c", 0, 0.5, 0.5], ["Zn", "1a", 0, 0, 0], ["Se", "4e", 0.2434, 0.2434, 0.2434]], "relaxed_in": "r²SCAN+rVV10", "starting_structure": "a calculated one from the Alexandria database"}, "values": {"host_band_gap_eV": 3.25, "stable_charges": [1, 0], "transition_levels": [{"charges": "+1/0", "above_valence_band_eV": 3.2, "below_conduction_band_eV": 0.05, "kind": "shallow donor"}], "formation_energy_with_fermi_level_at_valence_band_top_eV": {"+1": -1.01, "0": 2.19, "-1": 6.01}, "formation_energy_with_fermi_level_in_mid_gap_eV": 0.61, "growth_for_these_energies": {"favours_the_defect": "most", "chemical_potentials_from_elements_at_0_K_eV": {"Er": -2.97, "Zn": 0.0}, "in_equilibrium_with": ["the phases into which the crystal would decompose, in its place", "elemental Zn", "solid MgSe from the Materials Project", "solid ZnSe from the Materials Project", "solid Er₂MgSe₄ from the Materials Project"]}}, "ground_state": {"method": "r²SCAN+rVV10", "program": "our DFT code", "energy_above_hull_meV_per_atom": 31, "magnetic_order": "none"}, "notes_on_the_results": {"notes": ["Aligned by the mean electrostatic potential, HSE06's valence-band top lies 0.34 eV below r²SCAN+rVV10's, and its conduction-band bottom 0.13 eV above r²SCAN+rVV10's, whose gap is 2.78 eV with the supercell's settings. Unless it is said below, a deep level stays put while those edges move, so its depth changes by that edge's shift.", "The level (+1/0) is shallow: no deeper state of its electron was found by a search that began in PBEsol, and a hydrogen-like model with a calculated band mass of 0.2 free-electron masses binds it by roughly 0.052 eV. No negative state was found to be stable in the gap (though the crossing (+1/−1) lies only 0.26 eV inside the conduction band).", "At a charge of +1, it has 4 Se at 2.69 Å, where Zn had 4 Se at 2.47 Å.", "At a charge of −1 it or the atoms near it can rearrange, but the best such structure that was found misses being stable by 0.58 eV where it comes nearest: it has 4 Se at 2.69 to 2.90 Å, where Zn had 4 Se at 2.47 Å, and lies 0.4 Å off the site.", "These energies put the crystal 31 meV per atom above its competing phases of other formulas, so it is taken as level with them, which narrows the chemical potentials' range or fixes them.", "With the Fermi level at the valence-band top, the formation energy is 10.26 eV at a charge of −2 and 14.69 eV at −3. By these runs those charges are never stable, and in a larger cell the defect may not keep them.", "With the Fermi level less than 1.01 eV above the valence-band top its energy is below zero, so it would form until it had pushed the Fermi level back.", "Only the nearest neighbours are listed, so longer bonds may be left out. HSE06 often makes so wide a gap too narrow, by a few tenths of an eV or, in the widest, by over 2 eV, so levels may lie further from one edge or both than is given, and one just inside the true gap may be missed. The edges' error also passes into the formation energies of charged states, and of those with a shallow or localised carrier."]}, "run_times": {"this_property": ["Our DFT code, r²SCAN single point, 2 runs (8 atoms): 7 s (54 k-points) and 27 s (256 k-points) on 4 vCPUs.", "Our DFT code, r²SCAN single point with band energies, 3 runs (8 atoms): from 4 s (54 k-points, bands at 2 k-points) to 9 s (54 k-points, bands at 19 k-points) on 4 vCPUs, summing to 21 s.", "Our DFT code, HSE06 single point (8 atoms, 54 k-points): 9 s on 16 vCPUs (AMD EPYC).", "Our DFT code, r²SCAN DFPT Γ-point phonons, permittivity and Born charges with their ground state (8 atoms, 5×5×5 k-mesh, further k-points of its own for the field's response): 71 s on 4 vCPUs (Intel Xeon 6975P-C).", "pydefect, finite-size charge corrections, 24 runs: 2 to 3 s each on 4 vCPUs (AMD EPYC), summing to 57 s.", "Its runs, timed or not, include those on the perfect crystal, and any on an element, but not those behind its hull of competing phases."]}}